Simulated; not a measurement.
{"formula": "Bi6ZrO12", "space_group": "R-3", "property": "electric field gradients and quadrupole couplings", "method": {"name": "r²SCAN", "program": "dft", "known_error": "In our tests on 74 crystals, none a known magnet or with a U, 83 quadrupole couplings lay typically 10% from the measured ones, but small ones can be far off, and in four salts with nearly degenerate d orbitals Fe's Mössbauer splittings were mostly 1.6 to 3 times too large."}, "notes": ["The gradients are for atoms at rest. Vzz is the tensor's principal value of largest size. A coupling is the size of eQVzz/h, for the isotope's tabulated quadrupole moment Q (Stone, IAEA, INDC(NDS)-0833, 2021, and for Bi arXiv:2503.19488). A site's number counts its element's sites in the structure's order. The gradients are calculated with harder PAW data than usual, which can change the gradients at elements other than Bi by about a tenth.", "Spin–orbit coupling is left out, which can move the gradients at and beside Bi. In our tests it moved some heavy elements' by next to nothing, and Bi's in Bi₂Se₃ by over half.", "The gradients are those of the magnetic state, whose order, uneven filling of the orbitals or slight distortion can give a site a gradient or an asymmetry that the structure's symmetry forbids. Where it makes a site's atoms differ, the largest is given. An NQR line leaves out the hyperfine field of that order, which would split it.", "The remaining notes are on the crystal's structure and ground state.", "Without a U, r²SCAN can turn an insulating oxide or halide with moments into a metal.", "r²SCAN can give a metal moments that are too large, or that the real one lacks, and can choose the wrong order."], "caution": "Some of these results are doubtful; see the notes after them.", "values": {"sites": {"Bi": {"Vzz_1e21_V_per_m2": -16.5, "asymmetry": 0.76, "Vzz_axis": "at 30° to its shortest bond (to O)", "isotope": "209Bi", "quadrupole_coupling_size_MHz": 168, "highest_NQR_line_MHz": 26.6}, "Zr": {"Vzz_1e21_V_per_m2": 3.36, "asymmetry": 0.0, "isotope": "91Zr", "quadrupole_coupling_size_MHz": 14.3, "highest_NQR_line_MHz": 4.29}, "O1": {"Vzz_1e21_V_per_m2": 4.34, "asymmetry": 0.36, "isotope": "17O", "quadrupole_coupling_size_MHz": 2.68, "highest_NQR_line_MHz": 0.786}, "O2": {"Vzz_1e21_V_per_m2": -6.63, "asymmetry": 0.95, "isotope": "17O", "quadrupole_coupling_size_MHz": 4.1, "highest_NQR_line_MHz": 1.09}}}, "structure": {"cell": {"a": 10.237, "c": 9.611}, "sites": [["Bi", "18f", 0.0451, 0.2464, 0.6649], ["Zr", "3a", 0, 0, 0], ["O", "18f", 0.0395, 0.1898, 0.8827], ["O", "18f", 0.0378, 0.2056, 0.3824]], "relaxed_in": "r²SCAN", "starting_structure": "a calculated one from the Alexandria database"}, "ground_state": {"method": "r²SCAN", "program": "dft", "energy_above_hull_meV_per_atom": 91, "magnetic_order": "ferromagnetic", "kind_of_order_is_decided_in_this_method": false}, "notes_on_the_results": {"notes": ["By Löwdin's projections, Bi's p orbital along the axis of Vzz holds 0.58 electrons, and the two across it 0.53 each on average. These counts move charge from anions to cations, so they compare only between sites with like neighbours, and to about 0.03 electron. In our tests an imbalance of under 0.2 electron followed the gradient poorly.", "At Zr, O1 and O2, a coarser mesh of k-points may change the gradient by up to a quarter, or by 0.04 × 10²¹ V/m² where it is small.", "Where the asymmetry is near 1, Vzz's sign and axis say little.", "The remaining notes are on the crystal's structure and ground state.", "The magnetic order is undecided, since the lowest states are too close to rank with confidence.", "The ground state's Fermi level lies about 0.3 eV below a gap of about 3.1 eV, with 2 holes between them for every 19 atoms.", "By the formula's charges, its Bi has a partly filled s shell, so in the real crystal those ions may split into two valences, and have no moments. In our tests the lowest forms of BaBiO₃, SrBiO₃ and BiO₂ had two Bi sites and no moments."]}, "run_times": {"this_property": ["r²SCAN single point with electric field gradients, 2 runs (19 atoms, spin-polarised, 800 eV cutoff): 68 s (320 k-points) and 2.9 min (800 k-points) on 16 vCPUs (AMD EPYC).", "r²SCAN single point (19 atoms, 320 k-points, spin-polarised): 36 s on 16 vCPUs (AMD EPYC).", "Together these used 73 vCPU-minutes."]}}